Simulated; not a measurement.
{"formula": "Ba2Bi2O7", "space_group": "Imma", "property": "point defect", "of": {"defect": "interstitial Bi"}, "method": {"name": "DD-RSH-CAM supercell at one k-point, with the atoms held where r²SCAN left them after a search in PBEsol, and corrected for its size", "program": "VASP 6.6.1, with our DFT code for the band gap and the permittivities, and pydefect 0.10.1 for the correction"}, "notes": ["Charges from +5 to +1 were calculated, in a supercell of 88 atoms whose images lie 11.4 Å apart. There, at one mean-value k-point, away from Γ, VASP relaxed 20 defect structures with PBEsol, and then, with r²SCAN, the best at each charge that the defect held. A relaxation stops, often at its first step in the second functional, once it is predicted to gain under 4 meV more in the first or 8 meV in the second, and that gain is counted. One that runs out of steps may have up to 50 meV left. The size correction (after Kumagai and Oba) uses a static permittivity of 16.5 to 19.4 by axis.", "Only its likeliest places were calculated, so a lower one may have been missed."], "caution": "Some of these results are doubtful; see the notes after them.", "values": {"stable_charges": null, "transition_levels": null}, "structure": {"cell": {"a": 8.011, "b": 11.038, "c": 8.175}, "sites": [["Ba", "4a", 0, 0, 0], ["Ba", "4c", 0.25, 0.25, 0.25], ["Bi", "4b", 0, 0, 0.5], ["Bi", "4d", 0.25, 0.25, 0.75], ["O", "4e", 0, 0.25, 0.8512], ["O", "8h", 0, 0.0915, 0.2851], ["O", "16j", 0.204, 0.1192, 0.5673]], "relaxed_in": "r²SCAN", "starting_structure": "a guess, made by putting other elements into another crystal's structure, and relaxing or resizing it with learned potentials"}, "ground_state": {"method": "r²SCAN", "program": "our DFT code", "energy_above_hull_meV_per_atom": 0, "magnetic_order": "none"}, "notes_on_the_results": {"notes": ["VASP then ran DD-RSH-CAM on four of the defect's structures and on the perfect cell, with the atoms held. Those are the states that were stable in r²SCAN or might become so, and the hybrid hasn't tested any other charge. The valence-band top is the perfect cell's highest level, moved by r²SCAN's step from its k-point to the true top, and the gap of 2.3 eV is DD-RSH-CAM's by our DFT code. These values leave out spin–orbit coupling, which widens the ground state's gap by 0.03 eV. DD-RSH-CAM's share of exact exchange falls from 100% at short range to 19% at long range, which is the inverse of the crystal's electronic permittivity, and is half way between at 0.4 Å.", "Its levels in DD-RSH-CAM aren't settled, since at a charge of +3 and +1 a carrier has a wide orbital, which in so small a cell gains up to 0.3 eV too much by exchange with itself.", "Counting from the valence-band top, the study from r²SCAN's energies, in HSE06's gap of 1.4 eV, has (+5/+3) unsettled at 0.97 eV; (+3/+2) at 1.23 eV; (+2/+1) not settled; (+1/0) not settled. That puts (+3/+2) 0.20 eV below HSE06's conduction-band bottom. Not all of that study's levels are settled.", "These further numbers aren't settled. By DD-RSH-CAM's own states, at +5, +3, +2 and +1, (+5/+3) lies 0.68 eV below the conduction-band bottom, and (+3/+1) lies 0.28 eV below the conduction-band bottom. The energy of an electron in a wide orbital depends on the cell. At its one k-point, the perfect crystal's lowest empty level lies 0.44 eV above the conduction-band bottom, and the electron gains up to 0.30 eV by exchange with itself.", "The remaining notes are on the crystal's structure and ground state.", "At its size, the gap in r²SCAN is typically 20 to 40% too narrow, by our tests, and can be under half the real one."], "on_the_method": {"known_error": "This sort of defect wasn't checked systematically, but donors' levels deeper than 0.1 eV were 0.4 eV from measured ones on average, and anion vacancies' 0.2 eV."}}, "run_times": {"this_property": ["Our DFT code, r²SCAN DFPT permittivity and Born charges with their ground state (22 atoms, 4×4×4 k-mesh, further k-points of its own for the field's response): 86 s on 16 vCPUs (AMD EPYC).", "Our DFT code, RPA@r²SCAN dielectric matrix at one q-point with its ground state (22 atoms, 1 k-point, 1,508 empty bands, 150 eV screening cutoff): 50 s on 16 vCPUs (Intel Xeon).", "Our DFT code, DD-RSH-CAM single point (22 atoms, 48 k-points): 48 min on 16 vCPUs (Intel Xeon).", "Our DFT code, DD-RSH-CAM's screened stand-in single point with band energies (22 atoms, 48 k-points, bands at 3 k-points): 45 min on 16 vCPUs (Intel Xeon).", "Our DFT code, r²SCAN single point (22 atoms, 3×3×3 k-mesh): 15 s on 4 vCPUs (AMD EPYC).", "Our DFT code, HSE06 single point with band energies (22 atoms, 48 k-points, bands at 3 k-points): 19 min on 16 vCPUs (AMD EPYC).", "Our DFT code, r²SCAN single point with band energies (22 atoms, 4×4×4 k-mesh, bands at 4 k-points): 18 s on 4 vCPUs (AMD EPYC).", "Our DFT code, r²SCAN DFPT Γ-point phonons, permittivity and Born charges with their ground state (22 atoms, 4×4×4 k-mesh, further k-points of its own for the field's response): 2.5 min on 16 vCPUs (AMD EPYC).", "pydefect, finite-size charge corrections, 34 runs: 2 to 6 s each on 4 vCPUs, summing to 1.7 min.", "Its runs, timed or not, include those on the perfect crystal, and the semilocal search for the defect's structures."]}}